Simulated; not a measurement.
{"formula": "Mg5InSn4", "space_group": "P4/mmm", "property": "optical response and colour of a metal", "method": {"name": "r²SCAN", "program": "dft", "known_error": "In our tests on 21 metals, its reflectance near 633 nm missed the measured one by 4 percentage points in the median, but by 19 to 28 in copper, TiN and AuAl₂, and in an earlier test by 38 in VN."}, "notes": ["The spectrum is that of independent particles, without local fields or spin–orbit coupling. The free electrons' damping isn't calculated, but taken as 0.1 eV. The transitions between bands are smeared by 0.1 eV, and their lifetimes, which would smooth peaks and dips, are left out.", "A reflectance is a flat surface's at normal incidence, and the colour is that of its mirror reflection in daylight. They and ε are means over polarisations. The film is free-standing and has that mean ε, and the sunlight is AM1.5G. The sphere is far smaller than the wavelength, and a value for a range is a mean over photon energy. The dip is the lowest clear local minimum from 390 to 750 nm, and its place is only rough.", "The lowest plasmon is taken as the first energy at which ε₁ rises through zero with an ε₂ under 2, or under 5 if that zero is sharp. The strongest peak of energy loss can lie far higher. Over 8 eV ε₁ often grazes zero, so the plasmon can be many eV wide, and another zero could have counted. Its energy hasn't been tested against measurement.", "The remaining notes are on the crystal's structure and ground state.", "r²SCAN puts grey tin, the reference for Sn, about 0.1 eV per atom too far below white tin, the metal (against the real difference in Mehl et al., arXiv:2010.07168). So a metal's formation energy can be about 0.1 eV too high for each Sn atom, as our fit to measured intermetallics also finds, with a wide scatter. That changes its energy above the hull only where elemental Sn is a competing phase."], "values": {"unscreened_plasma_energy_of_free_electrons_eV": 9.86, "least_unscreened_plasma_energy_over_polarisations_eV": 9.25, "polarisation_of_plasmon_and_onset": "none, as they are those of the mean ε", "lowest_plasmon_eV": 12.66, "interband_onset_eV": null, "reflectance_percent": {"450 nm": 71, "550 nm": 63, "633 nm": 92, "650 nm": 94}, "permittivity_at_633_nm": {"ε1": -18, "ε2": 3.2}, "dip_in_reflectance": {"wavelength_nm": 520, "reflectance_percent": 57}, "interband_ε2": {"0.5 eV": 49, "0.75 eV": 21, "1 eV": 7.6, "1.25 eV": 2.7, "1.5 eV": 1.3, "2 eV": 2.2, "3 eV": 13, "5 eV": 1.8}, "plasmonic_quality_−ε1/ε2_at_633_nm": 5.6, "colour_CIELAB": {"L*": 86, "a*": 18, "b*": -2, "C*": 18}, "sunlight_absorbed_by_an_opaque_piece_percent": 13, "daylight_through_a_10_nm_film_percent": 35, "width_of_hyperbolic_range_eV": 0.0, "absorption_of_a_small_sphere_in_water_um2_per_um3": {"400 to 700 nm": 12, "700 to 1350 nm": 0.36}, "mean_interband_ε2_from_800_to_2500_nm": 12}, "structure": {"cell": {"a": 3.729, "c": 16.964}, "sites": [["Mg", "1a", 0, 0, 0], ["Mg", "2g", 0, 0, 0.2015], ["Mg", "2g", 0, 0, 0.4006], ["In", "1d", 0.5, 0.5, 0.5], ["Sn", "2h", 0.5, 0.5, 0.1003], ["Sn", "2h", 0.5, 0.5, 0.3016]], "relaxed_in": "r²SCAN", "starting_structure": "a calculated one from the Alexandria database"}, "ground_state": {"method": "r²SCAN", "program": "dft", "energy_above_hull_meV_per_atom": 144, "magnetic_order": "none"}, "notes_on_the_results": {"notes": ["The free electrons' plasma energy is 9.86 eV (10.1 across c and 9.2 along c). With the transitions between bands, the lowest plasmon lies at 12.66 eV, where the mean ε₁ rises through zero and ε₂, with the free electrons' part, is 0.11.", "Up to 8 eV, the mean ε₂ of the transitions between bands has a local peak of 21 at 2.5 eV. It is already over 1 at 0.3 eV, the lowest energy that is looked at, so no onset is given. A clear window, in which it stays under 1 just above the plasmon, is looked for only where the plasmon lies under 5 eV.", "Between 0.5 and 5 eV, a small sphere of it in water absorbs with its most prominent peak at 2.28 eV, where its cross-section for each volume is 22 μm² per μm³ and ε is −6.8 + 7.3i for the polarisation that absorbs most. By 5 eV that cross-section has risen further, to 86. The sphere's plasmon needs ε₁ near −3.5 and a small ε₂.", "From 2.19 eV to 2.27 eV, ε₁ is negative for one polarisation and positive for another. But to count as hyperbolic it has to be larger in size than ε₂ in both, and no such range is 0.05 eV wide. Within that stretch it comes nearest at 2.24 eV, where ε is −8.5 + 6.4i across c and 1.1 + 19i along c."]}, "run_times": {"this_property": ["r²SCAN single point with independent-particle optics (10 atoms, 256 k-points, 128-point k-mesh for the optics, 132 bands, k·p interpolation between the k-points): 1.9 min on 4 vCPUs (AMD EPYC)."]}}